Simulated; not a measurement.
{"series": "Permittivity and gap: anatase TiO₂, as a (001) film strained towards the lattice of LaNiO₃", "what_changes": "the share of the misfit", "about": "These values are gathered from the members' own records, and the series may have further members that aren't given here. A pair of members is compared in the methods that have both. The methods disagree on it if two put it in opposite orders, each by more than any stated margin, and it's otherwise too close to tell if one is within that margin. Signs are counted likewise. A percentage is null where the mean size is within the margin. Agreement between methods doesn't show that they're right.", "quantities": [{"quantity": "1000 over the static permittivity normal to the film", "methods_and_checks": ["DFT in VASP at 0 K, in small ordered cells, from structures that the learned potential PET-MAD proposed. Each functional has its own relaxations. A ferroelectric cell's permittivity is that of one frozen domain. So a dopant or strain that makes it more polar can lower it here, and yet raise it at room temperature, by bringing the Curie point nearer. No such permittivity has a check against measurements. Of the checks against measurements that bear on such cells, r²SCAN+rVV10 passed 1 and missed 3, as the members' records say."], "members": [{"member": "0%", "r²SCAN+rVV10": 36.0, "PBEsol": 33.8, "LDA": 36.5}, {"member": "50%", "r²SCAN+rVV10": 36.2, "PBEsol": 33.9, "LDA": 36.5}, {"member": "100%", "r²SCAN+rVV10": 36.5, "PBEsol": 34.1, "LDA": 36.6}], "agreement": {"margin": 0.5, "all methods": {"on_each_member's_sign": {"agree": 3, "disagree": 0}, "on_each_pair's_order": {"agree": 0, "disagree": 0, "too_close_to_tell": 3}}, "PBEsol against r²SCAN+rVV10": {"on_each_member's_sign": {"agree": 3, "disagree": 0}, "on_each_pair's_order": {"agree": 0, "disagree": 0, "too_close_to_tell": 3}, "mean_difference": -2.3, "mean_absolute_difference_as_percent_of_the_mean_size": 6.3, "mean_absolute_difference_in_changes_between_members_as_percent_of_their_mean_size": null}, "LDA against r²SCAN+rVV10": {"on_each_member's_sign": {"agree": 3, "disagree": 0}, "on_each_pair's_order": {"agree": 0, "disagree": 0, "too_close_to_tell": 3}, "mean_difference": 0.3, "mean_absolute_difference_as_percent_of_the_mean_size": 0.8, "mean_absolute_difference_in_changes_between_members_as_percent_of_their_mean_size": null}}}, {"quantity": "1000 over the mean static permittivity", "methods_and_checks": ["DFT in VASP at 0 K, in small ordered cells, from structures that the learned potential PET-MAD proposed. Each functional has its own relaxations. A ferroelectric cell's permittivity is that of one frozen domain. So a dopant or strain that makes it more polar can lower it here, and yet raise it at room temperature, by bringing the Curie point nearer. No such permittivity has a check against measurements. Of the checks against measurements that bear on such cells, r²SCAN+rVV10 passed 1 and missed 3, as the members' records say."], "members": [{"member": "0%", "r²SCAN+rVV10": 20.9, "PBEsol": 19.2, "LDA": 22.4}, {"member": "50%", "r²SCAN+rVV10": 19.4, "PBEsol": 17.9, "LDA": 21.6}, {"member": "100%", "r²SCAN+rVV10": 17.7, "PBEsol": 16.5, "LDA": 20.8}], "agreement": {"margin": 0.4, "all methods": {"on_each_member's_sign": {"agree": 3, "disagree": 0}, "on_each_pair's_order": {"agree": 3, "disagree": 0}}, "PBEsol against r²SCAN+rVV10": {"on_each_member's_sign": {"agree": 3, "disagree": 0}, "on_each_pair's_order": {"agree": 3, "disagree": 0}, "mean_difference": -1.47, "mean_absolute_difference_as_percent_of_the_mean_size": 7.6, "mean_absolute_difference_in_changes_between_members_as_percent_of_their_mean_size": 15.6}, "LDA against r²SCAN+rVV10": {"on_each_member's_sign": {"agree": 3, "disagree": 0}, "on_each_pair's_order": {"agree": 3, "disagree": 0}, "mean_difference": 2.27, "mean_absolute_difference_as_percent_of_the_mean_size": 11.7, "mean_absolute_difference_in_changes_between_members_as_percent_of_their_mean_size": 50.0}}}, {"quantity": "the permittivity between fields of ±1 MV/cm normal to the film", "methods_and_checks": ["DFT in VASP at 0 K, in small ordered cells, from structures that the learned potential PET-MAD proposed. Each functional has its own relaxations. Of the checks against measurements that bear on such cells, r²SCAN+rVV10 passed none and missed 1, as the members' records say."], "members": [{"member": "0%", "r²SCAN+rVV10": 27.8, "PBEsol": 29.6, "LDA": 27.4}, {"member": "50%", "r²SCAN+rVV10": 27.6, "PBEsol": 29.5, "LDA": 27.3}, {"member": "100%", "r²SCAN+rVV10": 27.5, "PBEsol": 29.3, "LDA": 27.4}], "agreement": {"margin": 0.8, "all methods": {"on_each_member's_sign": {"agree": 3, "disagree": 0}, "on_each_pair's_order": {"agree": 0, "disagree": 0, "too_close_to_tell": 3}}, "PBEsol against r²SCAN+rVV10": {"on_each_member's_sign": {"agree": 3, "disagree": 0}, "on_each_pair's_order": {"agree": 0, "disagree": 0, "too_close_to_tell": 3}, "mean_difference": 1.83, "mean_absolute_difference_as_percent_of_the_mean_size": 6.6, "mean_absolute_difference_in_changes_between_members_as_percent_of_their_mean_size": null}, "LDA against r²SCAN+rVV10": {"on_each_member's_sign": {"agree": 3, "disagree": 0}, "on_each_pair's_order": {"agree": 0, "disagree": 0, "too_close_to_tell": 3}, "mean_difference": -0.267, "mean_absolute_difference_as_percent_of_the_mean_size": 1.0, "mean_absolute_difference_in_changes_between_members_as_percent_of_their_mean_size": null}}}, {"quantity": "the gap, in eV", "methods_and_checks": ["DFT in VASP at 0 K, in small ordered cells, from structures that the learned potential PET-MAD proposed. Each functional has its own relaxations, but for the hybrids and any G₀W₀, which are on the r²SCAN+rVV10 structures. Of the checks against measurements that bear on such cells, HSE06 passed 1 and missed none, as the members' records say."], "members": [{"member": "0%", "r²SCAN+rVV10": 2.55, "PBEsol": 2.14, "LDA": 2.11, "HSE06": 3.69, "dielectric-dependent hybrid": 3.5}, {"member": "50%", "r²SCAN+rVV10": 2.5, "PBEsol": 2.11, "LDA": 2.09, "HSE06": 3.65, "dielectric-dependent hybrid": 3.45}, {"member": "100%", "r²SCAN+rVV10": 2.46, "PBEsol": 2.08, "LDA": 2.06, "HSE06": 3.61, "dielectric-dependent hybrid": 3.41}], "agreement": {"margin": 0.02, "all methods": {"on_each_member's_sign": {"agree": 3, "disagree": 0}, "on_each_pair's_order": {"agree": 2, "disagree": 0, "too_close_to_tell": 1}}, "PBEsol against r²SCAN+rVV10": {"on_each_member's_sign": {"agree": 3, "disagree": 0}, "on_each_pair's_order": {"agree": 3, "disagree": 0}, "mean_difference": -0.393, "mean_absolute_difference_as_percent_of_the_mean_size": 15.7, "mean_absolute_difference_in_changes_between_members_as_percent_of_their_mean_size": 33.3}, "LDA against r²SCAN+rVV10": {"on_each_member's_sign": {"agree": 3, "disagree": 0}, "on_each_pair's_order": {"agree": 2, "disagree": 0, "too_close_to_tell": 1}, "mean_difference": -0.417, "mean_absolute_difference_as_percent_of_the_mean_size": 16.6, "mean_absolute_difference_in_changes_between_members_as_percent_of_their_mean_size": 44.4}, "HSE06 against r²SCAN+rVV10": {"on_each_member's_sign": {"agree": 3, "disagree": 0}, "on_each_pair's_order": {"agree": 3, "disagree": 0}, "mean_difference": 1.15, "mean_absolute_difference_as_percent_of_the_mean_size": 45.8, "mean_absolute_difference_in_changes_between_members_as_percent_of_their_mean_size": 11.1}, "dielectric-dependent hybrid against r²SCAN+rVV10": {"on_each_member's_sign": {"agree": 3, "disagree": 0}, "on_each_pair's_order": {"agree": 3, "disagree": 0}, "mean_difference": 0.95, "mean_absolute_difference_as_percent_of_the_mean_size": 37.9, "mean_absolute_difference_in_changes_between_members_as_percent_of_their_mean_size": 0.0}}}]}